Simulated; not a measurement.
{"formula": "SrIrAs2", "space_group": "Cmcm", "property": "electric field gradients and quadrupole couplings", "method": {"name": "r²SCAN", "program": "dft", "known_error": "These runs use's own PAW data, which differ from the ground state's."}, "notes": ["The gradients are for atoms at rest. Vzz is the tensor's principal value of largest size. A coupling is the size of eQVzz/h, for the isotope's tabulated quadrupole moment Q (Stone, IAEA, INDC(NDS)-0833, 2021). A site's number counts its element's sites in the structure's order.", "Spin–orbit coupling is left out, which can move the gradients at and beside Ir. In our tests it moved some heavy elements' by next to nothing, and Bi's in Bi₂Se₃ by over half."], "caution": "Some of these results are doubtful; see the notes after them.", "structure": {"cell": {"a": 4.457, "b": 16.787, "c": 4.58}, "sites": [["Sr", "4c", 0, 0.1057, 0.25], ["Ir", "4c", 0, 0.313, 0.25], ["As", "4c", 0, 0.4578, 0.25], ["As", "4c", 0, 0.7467, 0.25]], "relaxed_in": "r²SCAN", "starting_structure": "a calculated one from the Alexandria database"}, "values": {"sites": {"Sr": {"Vzz_1e21_V_per_m2": -0.57, "asymmetry": 0.79, "isotope": "87Sr", "quadrupole_coupling_size_MHz": 4.2, "highest_NQR_line_MHz": 0.663}, "Ir": {"Vzz_1e21_V_per_m2": -11.1, "asymmetry": 0.52, "Vzz_axis": "along b (towards a neighbouring As)", "isotope": "191Ir", "quadrupole_coupling_size_MHz": 219, "highest_NQR_line_MHz": 114}, "As1": {"Vzz_1e21_V_per_m2": 20.4, "asymmetry": 0.54, "isotope": "75As", "quadrupole_coupling_size_MHz": 153, "highest_NQR_line_MHz": 80.2}, "As2": {"Vzz_1e21_V_per_m2": -6.44, "asymmetry": 0.08, "isotope": "75As", "quadrupole_coupling_size_MHz": 48.5, "highest_NQR_line_MHz": 24.3}}}, "ground_state": {"method": "r²SCAN", "program": "dft", "energy_above_hull_meV_per_atom": 52, "magnetic_order": "none"}, "notes_on_the_results": {"notes": ["By Löwdin's projections in the DFT code, Ir's d orbitals hold 8.07 electrons, and dxy + dx²−y² − (dxz + dyz)/2 − dz² is −0.14, with z along the axis of Vzz. These counts move charge from anions to cations, so they compare only between sites with like neighbours, and to about 0.03 electron. A positive imbalance makes Vzz more positive, but uneven p orbitals, which aren't counted, often outweigh it.", "The gradient at Ir is less sure than the known error says.", "At Sr, As1 and As2, a coarser mesh of k-points may change the gradient by up to a quarter, or by 0.04 × 10²¹ V/m² where it is small."]}, "run_times": {"this_property": ["r²SCAN single point with electric field gradients (8 atoms, 2,400 k-points): 4.0 min on 4 vCPUs (Intel Xeon).", "r²SCAN single point with electric field gradients on a coarser k-mesh as a check (8 atoms, 1,050 k-points): 70 s on 4 vCPUs (Intel Xeon).", "r²SCAN single point (8 atoms, 540 k-points): 31 s on 4 vCPUs (AMD EPYC).", "Together these used 23 vCPU-minutes."]}}